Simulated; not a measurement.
{"formula": "FeVTe2", "space_group": "P2_1/c", "property": "effective masses", "method": {"name": "r²SCAN+rVV10 without spin–orbit coupling or phonons, as the bare bands' conductivity masses, averaged over each edge's carriers at 300 K", "program": "The DFT code and BoltzTraP2 26.3.1", "known_error": "Our tests don't cover masses that fail their checks, or that are from a gap under 0.1 eV."}, "notes": ["Carrier masses, by BoltzTraP2 on the DFT code's bands in r²SCAN+rVV10 without spin–orbit coupling, whose gap is 0.06 eV. They are averaged over the carriers in all of a band edge's valleys at 300 K, with one relaxation time. The figures in these notes are only a guide, and aren't given as values.", "Values are capped at 50 mₑ. A heavier mass is only rough, and the interpolation's noise can make it far too light.", "The remaining notes are on the crystal's structure and ground state.", "r²SCAN's large moments can open a gap in a chalcogenide or pnictide of Fe, Co or Ni that is really a metal, as FeSe is, though a real gap may also be over twice as wide.", "r²SCAN+rVV10 can choose the wrong magnetic order, or give one to a crystal that really has none.", "r²SCAN puts the magnetic metals Cr, Fe and Co too low in energy beside many of their compounds, so this crystal's energy above the hull may be too high."], "caution": "Some of these results are doubtful; see the notes after them.", "structure": {"cell": {"a": 8.161, "b": 6.406, "c": 8.167, "beta": 116.93}, "sites": [["Fe", "4e", 0.1146, 0.1277, 0.0622], ["V", "4e", 0.0201, 0.539, 0.8084], ["Te", "4e", 0.2165, 0.7316, 0.1422], ["Te", "4e", 0.3071, 0.2452, 0.4009]], "relaxed_in": "r²SCAN+rVV10", "starting_structure": "a calculated one from the Alexandria database"}, "values": {"electron_mass_mₑ": null, "hole_mass_mₑ": null}, "ground_state": {"method": "r²SCAN+rVV10", "program": "dft", "energy_above_hull_meV_per_atom": 49, "magnetic_order": "antiferromagnetic", "kind_of_order_is_decided_in_this_method": false}, "notes_on_the_results": {"notes": ["Electrons: 0.77 mₑ along c, 2.37 along b and 1200 normal to the bc plane, with a harmonic mean of 1.75. Within the layers the mass runs from 0.77 mₑ along c to 2.37 along b, with a harmonic mean of 1.17. Their density-of-states mass, with all bands and valleys, is 2.33 mₑ. At the edge's own wavevector, the next band of its spin lies 0.22 eV higher. Among the states within 0.1 eV of the edge, that vertical distance falls to about 0.15 eV.", "Holes: 0.38 mₑ along b, 0.65 along c and 16.9 normal to the bc plane, with a harmonic mean of 0.71. Within the layers the mass runs from 0.38 mₑ along b to 0.65 along c, with a harmonic mean of 0.48. Their density-of-states mass, with all bands and valleys, is 1.01 mₑ. At the edge's own wavevector, the next band of its spin lies 0.08 eV lower. Among the states within 0.1 eV of the edge, that vertical distance falls to about 0.02 eV.", "The magnetic cell is twice as large as the crystal's primitive cell. That folds the bands, so the next band can be the same one, brought from another wavevector.", "With a gap under 0.1 eV the masses are unsure, since a slight error in the levels could close it, or change a light mass greatly.", "The remaining notes are on the crystal's structure and ground state.", "The magnetic order is undecided, since the lowest states are too close to rank with confidence."]}, "run_times": {"this_property": ["r²SCAN+rVV10 single point with band energies, 7 runs (32 atoms, 120 k-points, spin-polarised): from 2.4 min (bands at 28 k-points) to 8.3 min (bands at 205 k-points) on 16 vCPUs (Intel Xeon), summing to 38 min.", "BoltzTraP2, band interpolation and Boltzmann transport (32 atoms, 18 bands, 358 irreducible k-points): 6 s on 4 vCPUs (AMD EPYC).", "Together these used 10 vCPU-hours."]}}